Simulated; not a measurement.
{"formula": "IrS4", "space_group": "P2_1/c", "property": "band gap", "method": {"name": "HSE06, without phonons or spin–orbit coupling, but for the values that name the coupling", "program": "dft", "known_error": "In our tests HSE06 closed several narrow gaps, of up to 0.3 eV, and an optical one of 0.75 eV. A zero can also be false where the real crystal has a lower symmetry."}, "notes": ["The calculation keeps the crystal's symmetry, so it could miss a gap that needs orbitals or charges to order, or atoms to pair."], "caution": "The crystal's structure or ground state is in some doubt; see the notes after the results.", "structure": {"cell": {"a": 7.002, "b": 4.664, "c": 6.499, "beta": 118.69}, "sites": [["Ir", "2a", 0, 0, 0], ["S", "4e", 0.1947, 0.171, 0.8129], ["S", "4e", 0.2854, 0.6764, 0.1893]], "relaxed_in": "r²SCAN+rVV10", "starting_structure": "a calculated one from the Alexandria database"}, "values": {"band_gap_eV": 0.0, "band_gap_with_spin_orbit_eV": 0.0}, "ground_state": {"method": "r²SCAN+rVV10", "program": "dft", "energy_above_hull_meV_per_atom": 57, "band_gap_eV": 0.0, "band_gap_with_spin_orbit_eV": 0.0, "magnetic_order": "none"}, "notes_on_the_results": {"notes": ["When HSE06 is made self-consistent with spin–orbit coupling, there is still no gap.", "The remaining notes are on the crystal's structure and ground state.", "The crystal's relaxation moved far from the starting structure."]}, "run_times": {"this_property": ["HSE06 single point with band energies (10 atoms, 90 k-points, bands at 11 k-points): 2.5 min on 16 vCPUs (AMD EPYC).", "HSE06 single point (10 atoms, 90 k-points): 62 s on 16 vCPUs (AMD EPYC).", "r²SCAN+SOC single point with band energies (10 atoms, 150 k-points, with a search for the band edges over many further k-points): 23 s on 16 vCPUs (AMD EPYC).", "HSE06+SOC single point with band energies (10 atoms, 90 k-points, bands at 2 k-points): 22 min on 16 vCPUs (AMD EPYC).", "r²SCAN single point (10 atoms, 48 k-points): 7 s on 4 vCPUs (AMD EPYC).", "r²SCAN single point (10 atoms, 504 k-points): 9 s on 16 vCPUs (AMD EPYC).", "r²SCAN single point with band energies (10 atoms, 240 k-points, bands at 352 k-points): 10 s on 16 vCPUs (AMD EPYC).", "Together these used 6.9 vCPU-hours."]}}